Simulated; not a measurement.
{"formula": "TmBi", "space_group": "Fm-3m", "property": "shifts of the vibrations at Γ with pressure", "method": {"name": "harmonic modes at Γ, from force constants by displacements in r²SCAN+rVV10, in cells with 2% less and more volume, with the shape and atoms relaxed", "program": "Our DFT code, with our own scripts for the modes and their slopes", "known_error": "In our only test on a metal, Sb, the slope was nearly twice the measured one, while in 14 insulators without moments, half of 62 measured slopes, all under 10 cm⁻¹ per GPa, were met within 0.4."}, "notes": ["A Grüneisen parameter is −d ln ν/d ln V, and a slope is that times the frequency over the bulk modulus, both at zero pressure and 0 K.", "In our tests, two codes' Grüneisen parameters differed by up to 0.15 for lines above 170 cm⁻¹, and mostly by up to 0.4 for those from 90 to 150, and none under 90 was compared. For a line near 90 cm⁻¹ that pressure softens fast, they were −5.9 and −4.4.", "In our tests on 20 non-magnetic metals in r²SCAN, 1.5 times the k-points along each axis changed the highest line's Grüneisen parameter by 3% or less in 18, and by 10 and 14% in the other two.", "The k-points can move a metal's low modes far: in our tests a denser mesh raised one by half in one metal, and made a large imaginary one real in another.", "The vibrations are calculated without spin–orbit coupling, which can shift them with such heavy atoms.", "Our tests of these vibrations against measurement had no crystal with a partly filled 4f shell in the core.", "The remaining notes are on the crystal's structure and ground state.", "Tm is calculated as trivalent, with its 4f electrons held in the core, so their moment and levels are left out. Its PAW file is pslibrary's, regenerated with an added f projector that was set by agreement with VASP.", "The ground state's values with spin–orbit coupling are our DFT code's without it, plus the changes that VASP finds in r²SCAN, since our DFT code can't add it with our PAW files that hold 4f electrons in the core."], "caution": "Some of these results are doubtful; see the notes after them.", "structure": {"cell": {"a": 6.195}, "sites": [["Tm", "4a", 0, 0, 0], ["Bi", "4b", 0.5, 0.5, 0.5]], "relaxed_in": "r²SCAN+rVV10", "starting_structure": "a calculated one from the Materials Project"}, "values": {"highest_mode_slope_cm-1_per_GPa": 3.9, "highest_mode_gruneisen_parameter": 2.1, "least_gruneisen_parameter_of_modes_from_50_cm-1": 2.1, "modes": [{"frequency_cm-1": 118, "symmetry": "T1u", "allowed_in": "infrared", "gruneisen_parameter": 2.1, "slope_cm-1_per_GPa": 3.9, "kinetic_energy_and_motion": "Tm 55%, Bi 45%"}], "bulk_modulus_GPa": 63}, "ground_state": {"method": "r²SCAN+rVV10", "program": "our DFT code", "energy_above_hull_meV_per_atom": 0, "magnetic_order_without_4f_moments": "none"}, "notes_on_the_results": {"notes": ["If it's really a metal, free electrons largely hide the infrared lines.", "A separate calculation of its harmonic spectrum, by frozen waves, found no imaginary mode at its own wavevectors."]}, "run_times": {"this_property": ["Our DFT code, r²SCAN+rVV10 relaxation in a fixed cell, 3 runs (2 atoms, 15×15×15 k-mesh, 1 step): 9 s each on 4 vCPUs (Intel Xeon), summing to 27 s.", "Our DFT code, r²SCAN+rVV10 finite-difference Γ-point phonons with their ground state, 3 runs (2 atoms, 15×15×15 k-mesh): 8 to 22 s each on 16 vCPUs, summing to 44 s.", "Together these used 14 vCPU-minutes."]}}